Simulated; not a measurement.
{"formula": "SrSn3Te4", "space_group": "Cmmm", "property": "relaxed structure and formation energy", "method": {"name": "r²SCAN+rVV10", "program": "our DFT code"}, "notes": ["A learned potential took the relaxation's first steps, and DFT finished it. No distortion of lower symmetry was looked for, except any that an order of spins or orbitals brings, so the crystal may be unstable against one.", "The values with spin–orbit coupling rest on a further run, with no atom moved. All the others leave it out. In our tests on six compounds, our DFT code and VASP differed by 0.01 eV per atom on average in the coupling's effect on the formation energy.", "The hull is built from a list of measured and predicted phases of these elements, in the same method. Most of those were relaxed by a learned potential and then loosely by DFT, which in a few left the potential's cell as it was.", "A label such as Sn1 counts that element's sites, in the structure's order.", "The formation energy is relative to fcc Sr (ferromagnetic in r²SCAN+rVV10, unlike the real metal; the moments lower that metal by about 8 meV per Sr atom), grey Sn and trigonal Te.", "Our list of phases has no other structure of this formula, so none was compared.", "Its two gaps alone don't show whether spin–orbit coupling has inverted the bands.", "With spin–orbit coupling a gap in r²SCAN+rVV10 is usually too narrow, unless the bands are inverted, so it needn't be nearer the real one than the gap without."], "caution": "Some of these results are doubtful; see the notes after them.", "structure": {"cell": {"a": 9.126, "b": 12.884, "c": 4.541}, "sites": [["Sr", "2a", 0, 0, 0], ["Sn", "2b", 0.5, 0, 0], ["Sn", "4f", 0.25, 0.25, 0.5], ["Te", "4h", 0.2579, 0, 0.5], ["Te", "4i", 0, 0.2541, 0]], "relaxed_in": "r²SCAN+rVV10", "before_relaxation": {"source": "a calculated one from the Alexandria database", "space_group": "Cmmm", "cell": {"a": 9.215, "b": 13.011, "c": 4.589}, "sites": [["Sr", "2a", 0, 0, 0], ["Sn", "2b", 0.5, 0, 0], ["Sn", "4f", 0.25, 0.25, 0.5], ["Te", "4h", 0.2578, 0, 0.5], ["Te", "4i", 0, 0.254, 0]]}}, "values": {"formation_energy_eV_per_atom": -0.681, "energy_above_hull_meV_per_atom": 42, "cohesive_energy_eV_per_atom": 3.48, "band_gap_eV": 0.34, "gap_is_direct": false, "least_direct_gap_eV": 0.37, "density_g_per_cm3": 5.94, "volume_Å3_per_atom": 33.37, "magnetic_order": "none", "formation_energy_with_spin_orbit_eV_per_atom": -0.667, "band_gap_with_spin_orbit_eV": 0.1, "least_direct_gap_with_spin_orbit_eV": 0.12, "dimensions_of_bonding": 3, "is_polar": false, "nearest_neighbours_Å": {"Sn–Te": 3.17, "Sr–Te": 3.27}, "neighbours": {"Sr": "6 Te at 3.27 Å [SrTe₆ octahedron]", "Sn1": "6 Te at 3.17 Å [SnTe₆ octahedron]", "Sn2": "6 Te at 3.22 Å [SnTe₆ octahedron]", "Te1": "4 Sn (2 at 3.17 and 2 at 3.22 Å) and 2 Sr at 3.27 Å", "Te2": "5 Sn (1 at 3.17 and 4 at 3.22 Å) and 1 Sr at 3.27 Å"}, "lowest_mixture_of_other_formulas": [{"formula": "SnTe", "space_group": "Fm-3m", "share_of_atoms": 0.75, "formation_energy_eV_per_atom": -0.283, "structure_is_from": "the Materials Project"}, {"formula": "SrTe", "space_group": "Fm-3m", "share_of_atoms": 0.25, "formation_energy_eV_per_atom": -2.04, "structure_is_from": "the Materials Project"}], "energy_above_that_mixture_meV_per_atom": 42}, "notes_on_the_results": {"notes": ["With a gap as narrow as this crystal's, r²SCAN+rVV10 can put the wrong valley lowest, as it does in Ge.", "Through its 6 Te, Sr shares edges with 2 Sr and 10 Sn, and corners with 6 Sn. Through its 6 Te, Sn1 shares edges with 2 Sr and 10 Sn, and corners with 6 Sr. Through its 6 Te, Sn2 shares edges with 4 Sr and 8 Sn, and corners with 6 Sn (Sn–Te–Sn 177 to 178°).", "The relaxed crystal is itself among the listed phases, one from Alexandria.", "No moments survive from a start with parallel spins.", "The band gap is indirect, from Γ to the zone-boundary point k = (0, 1, 0.5). The least direct gap lies at the zone-boundary point k = (0, 1, 0.5). Here k is in the reciprocal axes of the conventional cell.", "In r²SCAN+rVV10, a gap as narrow as this crystal's is often half the real one, or less."], "on_the_method": {"known_error": "On compounds with a large volume per atom in our tests, it missed measured formation enthalpies by 0.06 eV per atom and volumes by 1.7% on average. Its competing phases and elements may have used any of our builds. Put on one zero, their energies agreed within 0.13 meV per atom in nine of ten, but about one magnetic run in fifty ended in another state."}}, "run_times": {"relaxation_and_ground_state": ["The learned potential PET-MAD, first guess at the structure, which DFT may not use (8 atoms): 9 s on 4 vCPUs (AMD EPYC).", "Our DFT code, r²SCAN+rVV10 single point, 5 runs (8 atoms): from 5 s (54 k-points, light settings) to 15 s (32 k-points, spin-polarised) on 4 vCPUs (AMD EPYC), summing to 49 s.", "Our DFT code, r²SCAN+rVV10 relaxation, 2 runs (8 atoms): 9 s (80 k-points, 5 steps) and 9 s (128 k-points, 4 steps) on 16 vCPUs (AMD EPYC).", "Our DFT code, r²SCAN+rVV10 single point with band energies (8 atoms, 96 k-points, bands at 102 k-points): 8 s on 16 vCPUs (AMD EPYC).", "Our DFT code, r²SCAN+rVV10 single point with band energies, 2 runs (8 atoms, 96 k-points): 8 s (bands at 4 k-points) and 9 s (bands at 17 k-points) on 4 vCPUs (AMD EPYC).", "Our DFT code, r²SCAN+rVV10+SOC single point with band energies, 2 runs (8 atoms, 54 k-points): 11 s (with a search for the band edges over many further k-points) and 13 s (bands at 9 k-points) on 16 vCPUs (AMD EPYC).", "Together these used 18 vCPU-minutes."]}}